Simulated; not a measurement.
{"formula": "SrRuOsP2", "space_group": "I-4m2", "property": "Mössbauer parameters", "of": {"nucleus": "189Os"}, "method": {"name": "r²SCAN", "program": "dft", "known_error": "These runs use's own PAW data, which differ from the ground state's."}, "notes": ["The parameters are for atoms at rest. Velocities are for the γ ray of 36.2 keV. The coupling is eQVzz, for the ground level's tabulated quadrupole moment Q of +860 mb (Stone, IAEA, INDC(NDS)-0833, 2021).", "The isomer shift is against a source of ¹⁸⁹Ir, from the density at the nucleus by a straight line that is fitted to the measured shifts of 5 sites. So few sites, none of them in an alloy, make the known error itself unsure, and three of them are complex ions, which we calculated in salts of our own choice. We haven't compared this nucleus's calculated couplings with measured ones.", "Spin–orbit coupling is left out, which can move the gradients at and beside Os. In our tests it moved some heavy elements' by next to nothing, and Bi's in Bi₂Se₃ by over half."], "structure": {"cell": {"a": 4.045, "c": 11.337}, "sites": [["Sr", "2a", 0, 0, 0], ["Ru", "2c", 0, 0.5, 0.25], ["Os", "2d", 0, 0.5, 0.75], ["P", "4e", 0, 0, 0.35]], "relaxed_in": "r²SCAN", "starting_structure": "a calculated one from the Alexandria database"}, "values": {"sites": {"Os": {"isomer_shift_mm_per_s": 0.54, "quadrupole_coupling_mm_per_s": 15.84, "Vzz_1e21_V_per_m2": 22.2, "asymmetry": 0, "Vzz_axis": "along c"}}}, "ground_state": {"method": "r²SCAN", "program": "dft", "energy_above_hull_meV_per_atom": 0, "magnetic_order": "none"}, "notes_on_the_results": {"notes": ["By Löwdin's projections in the DFT code, Os's d orbitals hold 7.26 electrons, and dxy + dx²−y² − (dxz + dyz)/2 − dz² is −0.25, with z along the axis of Vzz. These counts move charge from anions to cations, so they compare only between sites with like neighbours, and to about 0.03 electron. A positive imbalance makes Vzz more positive, but uneven p orbitals, which aren't counted, often outweigh it."]}, "run_times": {"this_property": ["r²SCAN single point with electric field gradients (5 atoms, 4,000 k-points): 24 s on 4 vCPUs (Intel Xeon).", "r²SCAN single point with electric field gradients on a coarser k-mesh as a check (5 atoms, 2,048 k-points): 13 s on 4 vCPUs (Intel Xeon).", "r²SCAN single point (5 atoms, 864 k-points): 19 s on 4 vCPUs (Intel Xeon).", "Together these used 3.7 vCPU-minutes."]}}